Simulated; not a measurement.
{"formula": "MgSb2S4", "space_group": "C2/m", "property": "lattice thermal conductivity", "of": {"temperature_K": 600}, "method": {"name": "the phonons' Boltzmann equation with three-phonon, four-phonon and isotope scattering, and wave-like tunnelling between branches, on forces from r²SCAN+rVV10", "program": "The DFT code, phono3py 4.13 and FourPhonon 1.3, with our own scripts for the force constants", "known_error": "In our test of r²SCAN+rVV10 near 300 K on 14 crystals of layers or chains, and none of molecules, it was typically a factor of 1.4 from the measured value, and mostly too high."}, "notes": ["The crystal is taken as perfectly ordered, and any mixing of its elements on one kind of site, as in a solid solution, would usually lower the conductivity, and greatly if their masses differ widely.", "The conductivity is a mean over directions, for the perfect lattice as it is at 0 K, whether or not that survives to this temperature.", "The force constants were fitted to the forces in 206 randomly displaced supercells, with Born charges found by perturbation theory with r²SCAN.", "The strongest bonds set the cubic forces' share, which says little of a loosely held atom.", "The carriers' medians are weighted by the heat that each mode carries, and that of the free path needn't be the product of the other two. These medians follow whichever modes still carry the heat, so more scattering can raise them.", "Branches are counted from the lowest at each wavevector.", "The phonons' mesh has 1,710 wavevectors, and a listed mode's share of the heat is that of all its equivalent wavevectors together. The modes nearest Γ also stand for the longer waves that the mesh misses, so their shares, and those of the lowest frequencies, depend on the mesh.", "Tunnelling between branches is in the conductivity, and is left out of the shares of the heat and of the medians.", "An element's sites are numbered in the order in which the structure lists them.", "Wavevectors q are in the reciprocal axes of the conventional cell.", "The values leave out spin–orbit coupling.", "The remaining notes are on the crystal's structure and ground state.", "The gap in r²SCAN+rVV10 is typically 20 to 30% too narrow, by our tests."], "caution": "Some of these results are doubtful; see the notes after them.", "structure": {"cell": {"a": 12.53, "b": 3.787, "c": 8.035, "beta": 108.56}, "sites": [["Mg", "2a", 0, 0, 0], ["Sb", "4i", 0.2471, 0, 0.7596], ["S", "4i", 0.1374, 0, 0.3163], ["S", "4i", 0.377, 0, 0.0636]], "relaxed_in": "r²SCAN+rVV10", "starting_structure": "a guess, made by putting other elements into another crystal's structure, and relaxing or resizing it with learned potentials"}, "values": {"conductivity_W_per_m_K": 1.6, "conductivity_by_axis_W_per_m_K": {"a": null, "b": 3.1, "c": null}, "principal_conductivities_W_per_m_K": [null, null, 3.1], "isotopically_pure_conductivity_W_per_m_K": 1.6, "conductivity_in_100_nm_grains_W_per_m_K": 1.4, "frequency_below_which_heat_is_carried_in_100_nm_grains_cm-1": {"50%": 49, "90%": 166}, "percent_of_heat_by_the_lowest_three_branches_in_100_nm_grains": 66, "lattice_thermal_diffusivity_mm2_per_s": 1.0, "isochoric_heat_capacity_MJ_per_m3_K": 1.57, "heat_carriers": {"median_free_path_nm": 11, "median_speed_km_per_s": 2.2, "median_lifetime_ps": 5.0, "percent_of_heat_capacity_that_carries_half_the_heat": 1.8}, "frequency_below_which_heat_is_carried_cm-1": {"50%": 42, "90%": 147}, "percent_of_heat_by_frequency_cm-1": {"0 to 25": 26, "25 to 50": 33, "50 to 75": 15, "75 to 100": 9, "100 to 125": 4, "125 to 150": 2, "150 to 175": 2, "175 to 200": 2, "200 to 225": 1, "over 225": 5}, "percent_of_heat_by_branch": {"1": 24, "2": 22, "3": 25, "4": 6, "5": 5, "6": 3, "7 to 21": 14}, "modes_that_carry_the_most_heat": [{"branch": 3, "at": "q = (0, 1/19, 1/9)", "equivalent_wavevectors": 4, "frequency_cm-1": 25, "speed_km_per_s": 4.2, "lifetime_ps": 24, "percent_of_heat": 2.7}, {"branch": 3, "at": "q = (0, 1/19, 0)", "equivalent_wavevectors": 2, "frequency_cm-1": 23, "speed_km_per_s": 4.8, "lifetime_ps": 31, "percent_of_heat": 2.4}, {"branch": 3, "at": "q = (1/5, 0, 0)", "equivalent_wavevectors": 2, "frequency_cm-1": 18, "speed_km_per_s": 3.1, "lifetime_ps": 33, "percent_of_heat": 1.3}, {"branch": 2, "at": "q = (1/5, 1/19, −1/9)", "equivalent_wavevectors": 4, "frequency_cm-1": 17, "speed_km_per_s": 2.2, "lifetime_ps": 43, "percent_of_heat": 1.3}, {"branch": 3, "at": "q = (1/5, 1/19, 0)", "equivalent_wavevectors": 4, "frequency_cm-1": 31, "speed_km_per_s": 4.3, "lifetime_ps": 8.7, "percent_of_heat": 1.0}, {"branch": 2, "at": "q = (1/5, 1/19, 0)", "equivalent_wavevectors": 4, "frequency_cm-1": 16, "speed_km_per_s": 2.2, "lifetime_ps": 31, "percent_of_heat": 1.0}, {"branch": 3, "at": "q = (1/5, 0, −1/9)", "equivalent_wavevectors": 2, "frequency_cm-1": 19, "speed_km_per_s": 3.2, "lifetime_ps": 24, "percent_of_heat": 1.0}, {"branch": 3, "at": "q = (1/5, 1/19, −1/9)", "equivalent_wavevectors": 4, "frequency_cm-1": 31, "speed_km_per_s": 4.3, "lifetime_ps": 7.9, "percent_of_heat": 0.9}], "heat_capacity_weighted_anharmonic_linewidth_percent_of_frequency": 5.8, "cubic_forces_at_classical_thermal_displacements_percent_of_harmonic": 25, "four_phonon_percent_of_heat_carrying_phonons_scattering": 11, "tunnelling_percent_of_conductivity": 14}, "ground_state": {"method": "r²SCAN+rVV10", "program": "dft", "energy_above_hull_meV_per_atom": 9, "magnetic_order": "none"}, "notes_on_the_results": {"notes": ["The direction of the lowest principal value lies 1° from the normal to a and b.", "The lowest value by direction isn't settled, since much of it is tunnelling between modes, which this method overestimates across weakly bound layers or chains. So only the highest counts as a value.", "The conductivity would be 12% higher without four-phonon scattering, and 4% lower in the relaxation-time approximation.", "Our own correction for the longest sound waves, which phono3py's mesh samples poorly, gives 7% of the conductivity.", "The grains' walls are taken to scatter every phonon. The conductivity in grains includes 0.23 W/(m K) of tunnelling, which was calculated again with the walls' scattering added to the modes' widths.", "Tunnelling isn't calculated again for the mean values without four-phonon scattering and with one isotope of each element, but is held at 0.23 W/(m K).", "By the fitted force constants, the lowest optical mode at Γ is 58 cm⁻¹, moving the atoms mostly along b, with 92% of its kinetic energy on Sb; and the lowest mode of the waves that double the cell, at q = (0, 0, 1/2), is 19 cm⁻¹, moving the atoms mostly along a, with 60% of its kinetic energy on Sb and 34% on S (19% on S2 and 15% on S1). Under 40 cm⁻¹ the fit can be off by tens of cm⁻¹, and can hide a weak instability. A mode can be low because its atoms are heavy, so these shares needn't show which atom is held most loosely.", "At 600 K its phonons are strongly damped. Heat then also shifts their frequencies, which is left out, and can change the value by a third or more.", "A separate calculation of its harmonic spectrum, by frozen waves, found no imaginary mode at its own wavevectors."]}, "run_times": {"this_property": ["Drawing of randomly displaced supercells: 1 s on 4 vCPUs (Intel Xeon).", "r²SCAN+rVV10 single point, 126 runs: from 6 s (35 atoms, 6 k-points) to 18 s (35 atoms, 18 k-points) on 16 vCPUs (AMD EPYC), summing to 20 min.", "r²SCAN+rVV10 single point, 84 runs: from 9 s (21 atoms, 2×2×2 k-mesh) to 19 s (28 atoms, 2×2×2 k-mesh) on 4 vCPUs (AMD EPYC), summing to 20 min.", "r²SCAN DFPT permittivity and Born charges with their ground state (7 atoms, 108 k-points, further k-points of its own for the field's response): 15 s on 16 vCPUs (AMD EPYC).", "phono3py and FourPhonon, phonon Boltzmann transport with three-phonon scattering and randomly sampled four-phonon processes, after a fit of force constants to given forces (7 atoms, 1,710 three-phonon q-points): 5.7 min on 16 vCPUs (AMD EPYC).", "Together these used 8.2 vCPU-hours."]}}